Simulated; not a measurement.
{"formula": "La7Ta3W4O30", "space_group": "P-1", "property": "refractive index and optical absorption", "method": {"name": "r²SCAN by independent particles, moved to HSE06's gap, without excitons, local fields, phonons or spin–orbit coupling", "program": "dft", "known_error": "In our tests on 54 crystals with direct gaps over 1.2 eV, it missed the refractive index measured below the gap by 3% on average, while Abbe numbers were about a quarter too high, and absorption near the edge was often only half the measured."}, "notes": ["If p, d or f levels of W form a band edge, spin–orbit coupling mixes them, which can brighten a weak or forbidden transition, though not one that parity forbids, and can shrink the spread between polarisations. r²SCAN misplaces the f levels of La, so the transitions from or to them are unreliable.", "The onsets share the error of HSE06's gap. In our tests on 35 oxides of early transition metals to which it gave over 4 eV, HSE06's gap was always wider than the measured one, mostly an edge of absorption, by 1.0 eV on average.", "The remaining notes are on the crystal's structure and ground state.", "In a wide-gap oxide of Ti, V, Nb, Ta, Mo or W, the gap in r²SCAN is typically 0 to 15% below the measured edge of absorption, by our tests."], "caution": "Some of these results are doubtful; see the notes after them.", "structure": {"cell": {"a": 6.871, "b": 10.127, "c": 10.136, "alpha": 114.91, "beta": 103.21, "gamma": 102.78}, "sites": [["La", "1a", 0, 0, 0], ["La", "2i", 0.1239, 0.5688, 0.7671], ["La", "2i", 0.3593, 0.2355, 0.8089], ["La", "2i", 0.4526, 0.8157, 0.5708], ["Ta", "1d", 0.5, 0, 0], ["Ta", "2i", 0.1491, 0.7867, 0.1714], ["W", "2i", 0.0213, 0.1692, 0.3798], ["W", "2i", 0.3599, 0.3824, 0.2127], ["O", "2i", 0.0107, 0.9487, 0.2254], ["O", "2i", 0.0288, 0.6539, 0.5234], ["O", "2i", 0.0541, 0.3345, 0.79], ["O", "2i", 0.0734, 0.283, 0.0591], ["O", "2i", 0.2078, 0.9527, 0.6093], ["O", "2i", 0.2165, 0.8623, 0.8266], ["O", "2i", 0.2125, 0.2258, 0.2818], ["O", "2i", 0.2476, 0.2021, 0.5365], ["O", "2i", 0.2626, 0.655, 0.0419], ["O", "2i", 0.2896, 0.537, 0.3388], ["O", "2i", 0.3626, 0.9668, 0.1418], ["O", "2i", 0.3886, 0.8641, 0.3499], ["O", "2i", 0.3936, 0.1767, 0.0374], ["O", "2i", 0.4027, 0.6152, 0.6593], ["O", "2i", 0.4937, 0.5176, 0.864]], "relaxed_in": "r²SCAN", "starting_structure": "a calculated one from the Materials Project"}, "values": {"refractive_index_at_long_wavelengths": 2.14, "electronic_permittivity": 4.58, "refractive_index_at_589_nm": 2.19, "refractive_index_at_589_nm_by_polarisation": {"perpendicular to the ac plane": 2.14, "at 13° from c": 2.15, "along a": 2.28}, "birefringence_at_long_wavelengths": 0.127, "birefringence_at_589_nm": 0.139, "abbe_number": 32, "onset_of_direct_absorption_at_1_per_μm_eV": 4.96, "onset_above_band_gap_eV": 0.04, "onset_of_direct_absorption_at_10_per_μm_eV": 5.34, "direct_absorption_at_589_nm_per_μm": 0, "efficiency_of_an_ideal_solar_cell_0.5_μm_thick_by_direct_absorption_percent": 0.0}, "ground_state": {"method": "r²SCAN", "program": "dft", "energy_above_hull_meV_per_atom": 0, "magnetic_order": "none"}, "notes_on_the_results": {"notes": ["Every transition is moved up by 1.06 eV, which makes the least direct gap 4.95 eV, as in HSE06. The band gap in HSE06 is 4.92 eV, and without phonons nothing is absorbed between the two.", "The transition across r²SCAN's least direct gap, at Γ, is weak: its Kane energy 2|p|²/m is 0.01 eV, as a mean over polarisations. The first transition at that point whose mean Kane energy is 1 eV or more lies 0.97 eV higher.", "Some polarisation reaches 1 per μm at 4.95 eV, and at 5.08 eV all of them do, a spread of 0.12 eV. The first polarisation lies at 47° from c and the last nearly perpendicular to the ab plane, 85° apart.", "Up to 12 eV, the mean ε₂, smoothed by 0.1 eV, has peaks of 6.9 at 6.8 eV and 5.4 at 10.5 eV.", "Spin–orbit coupling, which is left out, narrows the least direct gap by 0.08 eV, and may move the onsets by as much."]}, "run_times": {"this_property": ["HSE06 single point with band energies (44 atoms, 12 k-points, bands at 9 k-points): 60 s on 16 vCPUs (AMD EPYC).", "r²SCAN single point with independent-particle optics (44 atoms, 36 k-points, 422 bands, k·p interpolation between the k-points): 2.1 min on 16 vCPUs (AMD EPYC).", "r²SCAN single point with independent-particle optics (44 atoms, 36 k-points, 1 k-point for the optics, 193 empty bands): 56 s on 16 vCPUs (AMD EPYC).", "Together these used 65 vCPU-minutes."]}}